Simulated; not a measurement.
{"formula": "NaCeVF6", "space_group": "P-31c", "property": "magnetic ground state among collinear orders", "method": {"name": "r²SCAN+U (U = 1 eV on Ce and 1 eV on V)", "program": "dft", "known_error": "On oxides and halides with a U in our tests, it told rightly whether a magnet has a net moment or is an antiferromagnet in 158 of 184, missed measured ordered moments by 0.3 μB on average, and gave an order to 10 of 11 that really have none."}, "notes": ["The moments are spins alone, and a site's is that within a sphere whose radius is about 0.4 of its atom's shortest bond.", "The electrons with a U may settle in several states, and this is the lowest that a search found in this cell. The moment on Ce is the spin alone, without the orbital moment, which opposes the spin and is usually larger.", "In our tests on five chlorides and bromides, the gap in r²SCAN with a U was up to 1.5 eV too narrow. We have tested no fluoride, whose gap may be several eV too narrow."], "caution": "Some of these results are doubtful; see the notes after them.", "structure": {"cell": {"a": 5.869, "c": 8.825}, "sites": [["Na", "2b", 0, 0, 0], ["Ce", "2c", "1/3", "2/3", 0.25], ["V", "2d", "2/3", "1/3", 0.25], ["F", "12i", 0.0314, 0.3611, 0.6281]], "relaxed_in": "r²SCAN+U (U = 1 eV on Ce and 1 eV on V)", "starting_structure": "a calculated one from the Alexandria database"}, "values": {"magnetic_order": "antiferromagnetic", "kind_of_order_is_decided_in_this_method": false, "net_moment_μB_per_formula_unit": 0.0, "site_moments_μB": {"Ce": [0.96, -0.96], "V": [2.25, -2.25]}, "list_of_orders": [{"order": "the ground state's order (spins opposed in all of the V–V pairs at 5.56 Å, none at 5.87 Å and none of the Ce–V pairs at 6.78 Å)", "energy_meV_per_magnetic_atom": -0.3}, {"order": "spins opposed in half of the V–V pairs at 5.56 Å, none at 5.87 Å and none of the Ce–V pairs at 6.78 Å", "energy_meV_per_magnetic_atom": -0.1}, {"order": "parallel spins", "energy_meV_per_magnetic_atom": 0}, {"order": "Ce opposed to V (spins opposed in none of the V–V pairs at 5.56 Å, none at 5.87 Å and all of the Ce–V pairs at 6.78 Å)", "energy_meV_per_magnetic_atom": 4.9}]}, "ground_state": {"method": "r²SCAN+U", "program": "dft", "energy_above_hull_meV_per_atom": 113}, "notes_on_the_results": {"notes": ["By their coarse meshes of k-points, the list's energies can be several meV off.", "The magnetic order is undecided, since the lowest states are too close to rank with confidence. One of them has a net moment of 4.0 μB per formula unit, and the values are for another. V spins are opposed in all of the V–V pairs at 5.56 Å and in none at 5.87 Å. Ce spins are opposed in all of the Ce–Ce pairs at 5.56 Å and in none at 5.87 Å. The spins form alternating (001) layers, 4.4 Å apart.", "This is the lowest state found from 16 collinear starts. The list's distances and energies, per Ce or V atom, are from rougher runs with fewer k-points, on the structure relaxed from parallel spins. With the full k-points, and relaxed only where that promised a gain, this state lies 0.3 meV per Ce or V atom below parallel spins. Relaxing this order promised next to no gain, so its structure is the one to which the parallel start relaxed. The list leaves out further states, from +1.3 up."]}}